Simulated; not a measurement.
{"formula": "SrCu2Ga5", "space_group": "Immm", "property": "surface energy and work function", "of": {"face": "(1 0 0)", "termination": "SrCu2Ga5, with SrCu2Ga5 at 2.03 Å beneath it as cut"}, "method": {"name": "r²SCAN on a slab", "program": "dft", "known_error": "In our r²SCAN tests, work functions were 0.2 eV too low on average and up to 0.7 (37 faces of 16 crystals), and five elements' mean surface energies within 21% of measurement; compounds' are untested."}, "notes": ["The surface stress is rough: in our test on one face of a metal, it went from 0.8 to 1.9 N/m with the mesh and the thickness.", "The cut breaks 17.1 Ga–Ga (2.85 to 2.95 Å), 11.4 Cu–Ga (2.59 Å), 11.4 Sr–Ga (3.35 Å) and 5.7 Sr–Cu (3.27 Å) bonds per nm², for the two new faces together.", "The slab is bare and stoichiometric. A learned potential (PET-OMat) chose its cut and starting positions, from which r²SCAN relaxed it. A reconstruction may have been missed, and no other thickness was tried."], "values": {"surface_energy_J_per_m2": 0.85, "work_function_eV": 3.99, "tensile_surface_stress_averaged_over_directions_N_per_m": 1.9, "outer_atoms_move_out_from_slab_middle_A": {"Sr": 0.09, "Ga": 0.07, "Cu": -0.09}}, "structure": {"cell": {"a": 4.059, "b": 7.093, "c": 9.868}, "sites": [["Sr", "2a", 0, 0, 0], ["Cu", "4j", 0.5, 0, 0.2592], ["Ga", "2d", 0.5, 0, 0.5], ["Ga", "8l", 0, 0.1894, 0.3491]], "relaxed_in": "r²SCAN", "starting_structure": "a calculated one from the Alexandria database", "slab": {"atoms": 48, "thickness_A": 12.2, "surface_cell": {"a": 7.09, "b": 9.87, "gamma": 90.0}}}, "ground_state": {"method": "r²SCAN", "program": "dft", "energy_above_hull_meV_per_atom": 43, "magnetic_order": "none"}, "notes_on_the_results": {"notes": ["The remaining notes are on the crystal's structure and ground state.", "The crystal's relaxation began in space group C2/m with 8 atoms in the primitive cell, and ended within 0.03 Å of the higher symmetry of space group Immm."]}, "run_times": {"this_property": ["The learned potential PET-OMat, first guess at the structure, which DFT may not use (8 atoms): 10 s on 4 vCPUs (AMD EPYC).", "The learned potential PET-OMat, screening and relaxations of candidate slabs, 3 runs (at most 112 atoms): from 25 s (1 face) to 5.8 min (13 faces) on 16 vCPUs, summing to 7.1 min.", "r²SCAN relaxation in a fixed cell, 4 runs (cell with vacuum, 5 steps): from 67 s (48 atoms, 30 k-points) to 1.9 min (40 atoms, 36 k-points) on 16 vCPUs, summing to 6.0 min.", "r²SCAN single point, 8 runs: from 11 s (8 atoms, 1,536 k-points) to 2.4 min (48 atoms, 63 k-points, cell with vacuum) on 16 vCPUs, summing to 10 min.", "Together these used 6.2 vCPU-hours.", "These runs were for 4 cuts of its faces together."]}}